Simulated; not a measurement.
{"step": "Sc(Me-amd)Cp2* + H* → Sc(Me-amd)(Cp)* + CpH*", "abbreviations": {"Me-amd": "N,N'-dimethylacetamidinate, C4H9N2", "CpH": "cyclopentadiene, C5H6", "Cp": "cyclopentadienyl, C5H5"}, "face": "ScSi(010)", "about": "Part of a network of reactions for the thermal atomic layer deposition of ScSi on itself. The slab was cut from the crystal at rev-vdW-DF2's lattice (a = 3.975, b = 9.870, c = 3.658 Å), and is 7.6 Å thick, with its lowest 50% of atoms held and Sc and Si outermost. In rev-vdW-DF2 it had the lowest surface energy of 26 endings of 9 low-index faces that aren't polar, each in its smallest cell, at chemical potentials midway between those of the film's equilibria with its two neighbouring solids. In rev-vdW-DF2's tests of this slab with Cl, CO and an adatom, a finer k-mesh than the energies' moved an energy of adsorption by up to 0.01 eV (0.6%), a wider cell (where the site was the same) by 0.007 eV (0.3%), and more held layers by 0.02 eV (1.1%), where the percentages are of those energies' mean size. Its low work function can bring the program's warning of density in the vacuum, but 7.5 Å more vacuum moved the energies of HN(CH₃)₂, CH₃ and Br by at most 0.001 eV (0.1% of their binding).", "method": "Plane-wave PAW DFT in our DFT code. rev-vdW-DF2 made the structures and vibrations, from starts that learned potentials proposed, and r²SCAN+rVV10, optB88-vdW and RPBE are single points on those structures. optB88-vdW is close kin to rev-vdW-DF2, so their agreement shows little, and RPBE has no dispersion, so it binds large fragments too weakly. A star marks what is adsorbed. Each fragment is alone in its cell on a clean face, where a film that grows is crowded and rough. Energies are electronic, with no zero-point energy unless they say so. The slab is Sc44Si44, with its lowest 44 atoms held, in a cell of 1.60 nm² by 27.5 Å, with a dipole correction. Its k-mesh is 2×2 shifted for structures and 2×2 shifted for energies, which are extrapolated from a Gaussian smearing of 0.2 eV. Each energy had a search for lower electronic states. rev-vdW-DF2's also tested for a magnet, and the other methods have spin only where it found one. Wavenumbers are with the slab held still, so by the reduced mass the stretch of a bond to one of its atoms is too low, by up to about half where that atom is much the lighter. Reactants and products are each at their lowest found, and apart, from runs that aren't among those timed here. For a metal complex that any cycle doses, a whole silane, H2, O2, O3 and N2O, that is only among the forms in which it lands from the gas. Atoms count as bonded within 1.22 times the sum of their covalent radii plus 0.1 Å, and hollows of different stacking aren't told apart.", "search": "The learned potential PET-MAD began 64 scans, and refined the lowest. Another learned potential climbed from 32 copies of the lowest tops. DFT tried 1 of the lowest paths, and a lower one may exist. Moves between sites and conformers are taken to be faster than the step. One calculator jumped between all these structures, which is the likely cause of any warning on its trajectory's energy.", "known_errors": ["Against 15 barriers of small molecules on Ru, Rh, Ir and NiAl, derived from measurements (three are those of functionals that match molecular beams, one of them RPBE), the mean absolute error was 0.41 eV (46% of the mean size) in rev-vdW-DF2, 0.50 (55%) in r²SCAN+rVV10, 0.35 (39%) in optB88-vdW and 0.16 (18%) in RPBE. On average rev-vdW-DF2 put the 7 from the gas 0.56 eV (77%) too low, the 5 splittings on the surface 0.29 eV (31%) too low and the 3 recombinations 0.28 eV (22%) too high. In rev-vdW-DF2, 29 differences between them of over 0.2 eV (0.87 on average) were 58% off, and 86% had the right sign. So rev-vdW-DF2 missed our pass mark (0.2 eV and 25%, with differences under 50% off and 85% right in sign). RPBE met it. Trends between faces are barely tested. No measured case had a halogen, a precursor or a large ligand, or was on Mo or a silicide.", "In all 26 whole reactions that were checked against tabulated enthalpies (of metal halides, carbonyls and RuO₄), all four methods put the way from the gaseous precursor to the film too far uphill, by a mean 1.6 to 1.9 eV a molecule (47% to 57% of the mean size). Their spread doesn't show this error, and how it's shared among the steps is unknown.", "A random 162 steps were searched again on PET-MAD alone, about three times as hard and from another seed. In rev-vdW-DF2 its top was over 0.1 eV lower (about 14% of a typical barrier) in 24, and that much higher in 11. Only 10 of the lower ones were converged saddles that lead to the products, and those were at most 0.5 eV lower.", "As a test of the program alone, VASP made r²SCAN+rVV10 single points on the same structures for 1099 steps of smaller fragments without spin. Its barriers differed from our DFT code's by a mean 0.004 eV (0.6% of their mean size), and by at most 0.03."], "outcome": "On the lowest proposed path DFT couldn't converge this step's saddle, so the barrier is only an estimate, which may be too high or too low. The top is no stationary point: DFT relaxed it with its reacting coordinates held where PET-MAD's path was highest, and with springs on any other bond within the adsorbate that was about to part. ", "reaction_energy_eV": {"rev-vdW-DF2": 0.27, "r²SCAN+rVV10": 0.37, "optB88-vdW": 0.36, "RPBE": 0.03, "range": "0.34 eV, 132% of their mean size (0.10 eV without RPBE)", "signs": "too near zero to tell"}, "in_rev-vdW-DF2": {"apart": {"Sc(Me-amd)Cp2*": "Sc to 4 Sc and 1 Si; N to 1 Sc (×2); C to 1 Sc (×5); H to 1 Sc; C to 2 Sc", "H*": "H to 2 Sc", "Sc(Me-amd)(Cp)*": "Sc to 4 Sc and 1 Si; N to 1 Sc (×2)", "CpH*": "C to 1 Sc (×3); C to 2 Sc"}, "at_the_top": {"bonds_to_the_slab_Å": {"Sc1–Si(s)": [2.86], "Sc1–Sc(s)": [3.29, 3.38, 3.6], "N6–Sc(s)": [2.21], "N12–Sc(s)": [2.23], "C13–Sc(s)": [2.81], "C23–Sc(s)": [2.81], "C27–Sc(s)": [2.63], "C29–Sc(s)": [2.51], "C31–Sc(s)": [2.42], "C33–Sc(s)": [2.53], "C35–Sc(s)": [2.58], "H37–Sc(s)": [2.07, 2.12]}, "own_bonds_Å": {"Sc1–N6": 2.61, "C2–N6": 1.46, "Sc1–C7": 2.65, "N6–C7": 1.35, "C7–C8": 1.51, "Sc1–N12": 2.62, "C7–N12": 1.35, "N12–C13": 1.46, "Sc1–C17": 2.58, "Sc1–C19": 2.75, "C17–C19": 1.43, "C19–C21": 1.4, "Sc1–C23": 2.61, "C21–C23": 1.43, "Sc1–C25": 2.52, "C17–C25": 1.41, "C23–C25": 1.44, "C27–C29": 1.42, "Sc1–C31": 2.44, "C29–C31": 1.41, "Sc1–C33": 1.88, "C31–C33": 1.48, "Sc1–H34": 1.9, "C33–H34": 1.18, "C27–C35": 1.39, "C33–C35": 1.47}, "bader_charge_e": -1.87, "bader_charges_e": {"Sc1": 1.48, "C2": 0.31, "N6": -1.22, "C7": 0.9, "C8": 0.01, "N12": -1.22, "C13": 0.3, "C17": -0.15, "C19": -0.12, "C21": -0.09, "C23": -0.29, "C25": -0.15, "C27": -0.12, "C29": -0.15, "C31": -0.29, "C33": -0.42, "C35": -0.15}, "work_function_eV": {"clean": 2.94, "with_it": 2.9}, "d_band_centre_of_the_bonded_atoms_when_clean_eV": 1.38, "largest_move_of_a_slab_atom_Å": 0.34, "wavenumbers_cm-1": "131i 14i 58 70 80 82 92 108 127 138 142 147 149 161 174 179 211 220 231 253 269 289 306 315 327 336 403 420 430 495 517 560 566 588 591 600 639 640 716 726 727 762 782 794 806 816 828 830 863 872 881 901 940 943 950 969 984 998 1014 1021 1043 1052 1054 1066 1079 1094 1104 1112 1126 1142 1178 1229 1255 1323 1340 1349 1359 1362 1367 1370 1393 1395 1404 1407 1414 1431 1437 1441 1450 1456 1468 1495 2118 2825 2862 2909 2914 2915 2927 2956 2968 3015 3026 3070 3077 3109 3123 3130 3134 3142 3212"}}, "notes": ["Whatever has over nine atoms other than H is in a wider cell than the rest. Each energy is taken against its own cell's clean slab."], "doubts": ["Some of these results are doubtful; see the notes after them."], "notes_on_the_results": {"doubts": ["Sc(Me-amd)Cp2* has a ring that lies on the slab, and holds its Sc by only one carbon, so it's well on the way to splitting."]}, "run_times": ["a search for a fragment's poses with the learned potential PET-MAD (124 atoms): 2,016 s on 16 vCPUs (Intel Xeon).", "a search for a step's saddles with the learned potential PET-MAD (125 atoms): 5,967 s on 16 vCPUs (Intel Xeon).", "rev-vdW-DF2 search for a saddle and its ends in our DFT code, with the learned potential PET-MAD choosing the steps (125 atoms): 6,365 s on 16 vCPUs (AMD EPYC).", "rev-vdW-DF2 relaxation of a slab in our DFT code (88 atoms): 95 s on 16 vCPUs (Intel Xeon).", "rev-vdW-DF2 single point on a slab in our DFT code, with a search for lower electronic states, 3 runs (88 to 125 atoms): 34 to 440 s each on 16 vCPUs (AMD EPYC).", "r²SCAN+rVV10 single point on a slab in our DFT code, with a search for lower electronic states, 2 runs (88 to 125 atoms): 173 to 209 s each on 16 vCPUs (Intel Xeon).", "optB88-vdW single point on a slab in our DFT code, with a search for lower electronic states, 2 runs (88 to 125 atoms): 49 to 74 s each on 16 vCPUs (AMD EPYC).", "RPBE single point on a slab in our DFT code, with a search for lower electronic states, 2 runs (88 to 125 atoms): 42 to 48 s each on 16 vCPUs (AMD EPYC, Intel Xeon).", "searches for saddles and their ends with a learned potential, and not DFT (125 atoms): 36 s on one shared H100.", "rev-vdW-DF2 force constants of an adsorbate by finite differences in our DFT code, 7 runs (125 atoms): 705 to 1,716 s each on 16 vCPUs (AMD EPYC, Intel Xeon)."]}